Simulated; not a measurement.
{"formula": "CsBiNb2O7", "space_group": "Pmc2_1", "property": "electronic permittivity and Born charges", "method": {"name": "HSE06 perturbation theory, with the ions held, on the structure from r²SCAN", "program": "dft", "known_error": "In our tests of HSE06 on 19 crystals without moments, the electronic permittivity was typically 2% from the measured one, and at worst 35% too low."}, "notes": ["The indices and the reflectance, at normal incidence, hold well below the gap and above the vibrations, and the polarisability is by Clausius and Mossotti's relation. A single permittivity is a mean over directions, and the single index and the reflectance follow from the mean electronic permittivity. The principal indices are listed lowest first, and the birefringence is their spread.", "Tensors have x along a and y in the plane of a and b, and a Born tensor is that of the atom at its site's listed position, with a row for each direction of the field. An element's sites are numbered in the structure's order.", "The structure's stability wasn't tested in HSE06.", "The values leave out spin–orbit coupling."], "caution": "Some of these results are doubtful; see the notes after them.", "values": {"electronic_permittivity": 4.24, "refractive_index": 2.06, "principal_refractive_indices": [1.969, 2.094, 2.114], "birefringence": 0.145, "reflectance_below_the_gap": 0.12, "electronic_polarisability_Å3_per_formula_unit": 21.3, "electronic_permittivity_tensor": [[3.88, 0, 0], [0, 4.47, 0], [0, 0, 4.39]], "born_charges_e": [{"site": "Cs", "mean": 1.56, "tensor": [[1.96, 0, 0], [0, 1.38, -0.01], [0, -0.01, 1.33]]}, {"site": "Bi", "mean": 4.18, "tensor": [[3.72, 0, 0], [0, 4.39, -0.29], [0, 0.16, 4.43]]}, {"site": "Nb", "mean": 6.07, "tensor": [[4.65, -0.3, 0.26], [0.09, 6.93, 0.57], [0.02, -0.33, 6.62]]}, {"site": "O1", "mean": -2.55, "tensor": [[-2.05, 0, 0], [0, -2.6, 0.47], [0, 0.98, -2.99]]}, {"site": "O2", "mean": -1.93, "tensor": [[-3.54, 0.17, -0.03], [0.19, -1.14, -0.03], [-0.03, 0.02, -1.11]]}, {"site": "O3", "mean": -2.79, "tensor": [[-1.58, -0.61, 0.18], [-0.49, -3.63, -1.62], [0.22, -1.66, -3.16]]}, {"site": "O4", "mean": -2.95, "tensor": [[-1.35, -0.12, -0.29], [-0.26, -3.75, -1.66], [-0.32, -1.59, -3.74]]}]}, "structure": {"cell": {"a": 11.539, "b": 5.417, "c": 5.495}, "sites": [["Cs", "2a", 0, 0.2426, 0], ["Bi", "2b", 0.5, 0.223, 0.0585], ["Nb", "4c", 0.2932, 0.2543, 0.4933], ["O", "2b", 0.5, 0.1773, 0.4547], ["O", "4c", 0.1409, 0.2752, 0.4968], ["O", "4c", 0.3169, 0.0547, 0.1737], ["O", "4c", 0.3409, 0.4664, 0.7626]], "relaxed_in": "r²SCAN", "starting_structure": "a calculated one from the Materials Project"}, "ground_state": {"method": "r²SCAN", "program": "dft", "energy_above_hull_meV_per_atom": 0, "magnetic_order": "none"}, "notes_on_the_results": {"notes": ["Those differ slightly, which adds to the error of any difference between the runs, and can by itself fail a check.", "The field's k-mesh was a little too coarse. So HSE06's response is corrected by two thirds of the change that r²SCAN shows from that mesh to a converged one, since HSE06's electronic permittivity changed by about that share in our tests. Uncorrected, the mean electronic permittivity is 4.19.", "The remaining notes are on the crystal's structure and ground state.", "Without spin–orbit coupling, a wide gap in r²SCAN of an oxide of Bi is typically within about 10% of the measured edge of absorption."]}, "run_times": {"this_property": ["HSE06 single point (22 atoms, 8 k-points): 21 s on 16 vCPUs (Intel Xeon).", "HSE06 DFPT permittivity and Born charges with their ground state (22 atoms, 8 k-points): 8.9 min on 16 vCPUs (Intel Xeon).", "r²SCAN DFPT permittivity and Born charges with their ground state (22 atoms, 8 k-points): 4.8 min on 4 vCPUs (Intel Xeon).", "r²SCAN DFPT permittivity and Born charges with their ground state (22 atoms, 36 k-points, further k-points of its own for the field's response): 26 s on 16 vCPUs (AMD EPYC).", "Together these used 2.9 vCPU-hours."]}}